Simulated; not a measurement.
{"formula": "BiMgF5", "space_group": "C2/c", "property": "electronic permittivity and Born charges", "method": {"name": "HSE06 perturbation theory, with the ions held, on the structure from r²SCAN", "program": "dft", "known_error": "In our tests of HSE06 on 19 crystals without moments, the electronic permittivity was typically 2% from the measured one, and at worst 35% too low."}, "notes": ["The indices and the reflectance, at normal incidence, hold well below the gap and above the vibrations, and the polarisability is by Clausius and Mossotti's relation. A single permittivity is a mean over directions, and the single index and the reflectance follow from the mean electronic permittivity. The principal indices are listed lowest first, and the birefringence is their spread.", "Tensors have x along a and y in the plane of a and b, and a Born tensor is that of the atom at its site's listed position, with a row for each direction of the field. An element's sites are numbered in the structure's order.", "The structure's stability wasn't tested in HSE06.", "The values leave out spin–orbit coupling.", "The remaining notes are on the crystal's structure and ground state.", "Without spin–orbit coupling, the gap in r²SCAN of a compound of Pb, Bi or Po can be far wider than the real one, as it is in PbTe and Bi₂Te₃.", "With spin–orbit coupling a gap in r²SCAN is usually too narrow, so it needn't be nearer the real one than the gap without."], "caution": "The crystal's structure or ground state is in some doubt; see the notes after the results.", "values": {"electronic_permittivity": 2.34, "refractive_index": 1.53, "principal_refractive_indices": [1.508, 1.515, 1.565], "birefringence": 0.057, "reflectance_below_the_gap": 0.044, "electronic_polarisability_Å3_per_formula_unit": 7.74, "electronic_permittivity_tensor": [[2.32, 0, -0.06], [0, 2.27, 0], [-0.06, 0, 2.42]], "born_charges_e": [{"site": "Bi", "mean": 4.05, "tensor": [[4.09, 0, -0.23], [0, 3.58, 0], [-0.23, 0, 4.49]]}, {"site": "Mg", "mean": 2.3, "tensor": [[2.36, -0.06, 0.19], [-0.22, 2.49, 0.33], [0.19, 0.08, 2.04]]}, {"site": "F1", "mean": -1.21, "tensor": [[-0.8, 0, 0.16], [0, -1.76, 0], [0.16, 0, -1.07]]}, {"site": "F2", "mean": -1.37, "tensor": [[-0.82, -0.15, 0.59], [-0.12, -1.48, 0.27], [0.59, 0.33, -1.82]]}, {"site": "F3", "mean": -1.2, "tensor": [[-2.0, -0.21, -0.65], [-0.16, -0.68, -0.01], [-0.64, -0.07, -0.91]]}]}, "structure": {"cell": {"a": 9.099, "b": 6.634, "c": 7.668, "beta": 114.81}, "sites": [["Bi", "4e", 0, 0.4455, 0.25], ["Mg", "4a", 0, 0, 0], ["F", "4e", 0, 0.0831, 0.25], ["F", "8f", 0.002, 0.3018, 0.9577], ["F", "8f", 0.2353, 0.006, 0.6182]], "relaxed_in": "r²SCAN", "starting_structure": "a calculated one from the Alexandria database"}, "ground_state": {"method": "r²SCAN", "program": "dft", "energy_above_hull_meV_per_atom": 61, "magnetic_order": "none"}, "notes_on_the_results": {"notes": ["The remaining notes are on the crystal's structure and ground state.", "Learned potentials relaxed some other structures of this formula and put them higher, and DFT didn't calculate them, so one may still be lower."]}, "run_times": {"this_property": ["HSE06 single point (14 atoms, 15 k-points): 9 s on 16 vCPUs (AMD EPYC).", "HSE06 DFPT permittivity and Born charges with their ground state (14 atoms, 15 k-points, further k-points of its own for the field's response): 48 s on 16 vCPUs (AMD EPYC).", "Together these used 15 vCPU-minutes."]}}